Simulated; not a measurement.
{"formula": "Hf2Mn3Si4", "space_group": "P2_1/c", "property": "orbital make-up of the electronic states", "method": {"name": "r²SCAN, with Löwdin's projections of the states", "program": "our DFT code", "known_error": "In our tests on 61 crystals, our DFT code and VASP agreed within 0.05 eV on a centre and 1 point on a share nine times in ten, but another choice of orbitals often changes a share by 10 to 60% of itself, and typically moves a centre by 0.1 eV, or by 0.3 for an early metal's d and 0.7 for a metal's p."}, "notes": ["Our DFT code projects the states on free atoms' orbitals, made orthogonal by Löwdin's method, and our own script averages over energy, so counts and shares are approximate.", "A shell's centre is the mean energy of the middle 80% of its filled states, over all its element's atoms, and its marks are the means around their 10% and 90% points. Its count includes its share of the bonds, so a formally empty shell has one too.", "Energies are from the Fermi level, and states are counted down to −12 eV, or −17 for Hf 5d and Si 3p. A shell may have gaps between its marks, so its centre is a mean and needn't be a level. Weight in a distant band can pull a mark far out, and the centre too.", "Densities of states are of both spins, and are converged to about 5%, except beside narrow peaks and in dips. Those at the Fermi level are averaged over about 0.1 eV, so beside a steep edge they take in its tail.", "The rest of the states lies in shells that aren't named, such as most elements' outer s, or in no orbital, as between the atoms. Most metals' empty p shells aren't projected on, so their neighbours' counts and shares take in part of that weight.", "These states are calculated without spin–orbit coupling, which would split Hf 5d.", "The remaining notes are on the crystal's structure and ground state.", "r²SCAN can give a metal moments that are too large, or that the real one lacks, and can choose the wrong order."], "structure": {"cell": {"a": 6.499, "b": 6.588, "c": 6.454, "beta": 109.78}, "sites": [["Hf", "4e", 0.3095, 0.1727, 0.4397], ["Mn", "2a", 0, 0, 0], ["Mn", "4e", 0.2574, 0.6645, 0.254], ["Si", "4e", 0.0044, 0.6291, 0.8688], ["Si", "4e", 0.4148, 0.5458, 0.6409]], "relaxed_in": "r²SCAN", "starting_structure": "a calculated one from the Alexandria database"}, "values": {"filled_shells": {"Hf 5d": {"electrons_per_atom": 3.4, "centre_eV": -2.91, "lower_mark_eV": -7.6, "upper_mark_eV": -0.5}, "Mn 3d": {"electrons_per_atom": 5.9, "centre_eV": -2.52, "lower_mark_eV": -4.6, "upper_mark_eV": -0.7}, "Si 3p": {"electrons_per_atom": 3.0, "centre_eV": -3.96, "lower_mark_eV": -7.4, "upper_mark_eV": -1.4}}, "states_at_the_fermi_level_per_eV_per_atom": 0.47, "mean_states_per_eV_per_atom_in_ranges_from_the_fermi_level": {"−1.5 to 0 eV": 0.61, "−0.3 to 0 eV": 0.51, "0 to 0.3 eV": 0.39, "0 to 1.5 eV": 0.48}, "shares_at_the_fermi_level_percent": {"Mn 3d": 45, "Hf 5d": 32, "Si 3p": 16, "the rest": 7}, "states_at_the_fermi_level_per_eV_per_atom_of_its_element": {"Hf 5d": 0.67, "Mn 3d": 0.63, "Si 3p": 0.17}}, "ground_state": {"method": "r²SCAN", "program": "our DFT code", "energy_above_hull_meV_per_atom": 11, "magnetic_order": "antiferromagnetic"}, "notes_on_the_results": {"notes": ["Within 1.5 eV of the Fermi level the density of states, per eV and atom and averaged over about 0.1 eV, is highest (0.83) at −0.85 eV. Within 1.5 eV of the Fermi level it is lowest (0.27) at +0.60 eV."]}, "run_times": {"this_property": ["Our DFT code, r²SCAN single point with density of states (36 atoms, 108 k-points, 660-point k-mesh for the density of states, spin-polarised): 10 min on 16 vCPUs (Intel Xeon)."]}}